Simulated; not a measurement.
{"formula": "BaZn3Al3", "space_group": "P2_1/m", "property": "relaxed structure and formation energy", "method": {"name": "r²SCAN", "program": "dft", "known_error": "On alloys and other crystals with few anions or none in our tests, it missed measured formation enthalpies by 0.05 eV per atom and volumes by 1.5% on average. Its competing phases and elements may have used any of our builds. Put on one zero, their energies agreed within 0.13 meV per atom in nine of ten, but about one magnetic run in fifty ended in another state."}, "notes": ["The hull is built from a list of measured and predicted phases of these elements, in the same method. Most of those were relaxed by a learned potential and then loosely by DFT, which in a few left the potential's cell as it was.", "The states at the Fermi level are averaged over about 0.1 eV.", "A label such as Zn1 counts that element's sites, in the structure's order.", "The formation energy is relative to bcc Ba, hcp Zn and fcc Al.", "Our list of phases has no other structure of this formula, so none was compared."], "values": {"formation_energy_eV_per_atom": -0.164, "energy_above_hull_meV_per_atom": 89, "cohesive_energy_eV_per_atom": 2.62, "band_gap_eV": 0.0, "states_at_fermi_level_per_eV_per_atom": 0.32, "unenhanced_sommerfeld_coefficient_mJ_per_K2_per_mol_of_atoms": 0.75, "density_g_per_cm3": 4.73, "volume_Å3_per_atom": 20.79, "magnetic_order": "none", "dimensions_of_bonding": 3, "is_polar": false, "nearest_neighbours_Å": {"Zn–Al": 2.57, "Ba–Zn": 3.33}, "neighbours": {"Ba": "10 Zn at 3.33 to 3.99 Å and 7 Al at 3.41 to 3.67 Å", "Zn1": "5 Al at 2.57 to 2.81 Å, 2 Zn at 2.64 Å and 3 Ba (1 at 3.41 and 2 at 3.59 Å)", "Zn2": "5 Al (4 at 2.58 to 2.66 and 1 at 3.17 Å), 2 Zn at 2.64 Å and 4 Ba (2 at 3.83, 1 at 3.88 and 1 at 3.99 Å) [2 more Zn at 3.85 Å]", "Zn3": "5 Al (3 at 2.59, 1 at 2.72 and 1 at 2.77 Å), 2 Zn at 3.28 Å and 3 Ba (2 at 3.33 and 1 at 3.46 Å)", "Al1": "5 Zn (4 at 2.57 to 2.77 and 1 at 3.17 Å), 3 Al (2 at 2.76 and 1 at 2.83 Å) and 3 Ba (2 at 3.63 and 1 at 3.67 Å)", "Al2": "5 Zn at 2.59 to 2.69 Å, 2 Al at 2.96 Å and 3 Ba (2 at 3.54 and 1 at 3.59 Å)", "Al3": "5 Zn at 2.58 to 2.81 Å, 5 Al (2 at 2.76, 2 at 2.78 and 1 at 2.83 Å) and 1 Ba at 3.41 Å"}, "lowest_mixture_of_other_formulas": [{"formula": "BaAl4", "space_group": "I4/mmm", "share_of_atoms": 0.476, "formation_energy_eV_per_atom": -0.28, "structure_is_from": "the Materials Project"}, {"formula": "BaZn13", "space_group": "Fm-3c", "share_of_atoms": 0.444, "formation_energy_eV_per_atom": -0.216, "structure_is_from": "the Materials Project"}, {"formula": "BaZnAl3", "space_group": "I4mm", "share_of_atoms": 0.079, "formation_energy_eV_per_atom": -0.29, "structure_is_by_analogy": true}], "energy_above_that_mixture_meV_per_atom": 89}, "structure": {"cell": {"a": 7.866, "b": 4.547, "c": 8.99, "beta": 115.14}, "sites": [["Ba", "2e", 0.0733, 0.25, 0.3271], ["Zn", "2e", 0.3076, 0.25, 0.7454], ["Zn", "2e", 0.584, 0.25, 0.3351], ["Zn", "2e", 0.8408, 0.25, 0.9031], ["Al", "2e", 0.2246, 0.25, 0.9926], ["Al", "2e", 0.559, 0.25, 0.616], ["Al", "2e", 0.6097, 0.25, 0.0586]], "relaxed_in": "r²SCAN", "before_relaxation": {"source": "a calculated one from the Alexandria database", "space_group": "P2_1/m", "cell": {"a": 7.866, "b": 4.584, "c": 9.168, "beta": 115.17}, "sites": [["Ba", "2e", 0.0743, 0.25, 0.3232], ["Zn", "2e", 0.2967, 0.25, 0.7387], ["Zn", "2e", 0.5895, 0.25, 0.3386], ["Zn", "2e", 0.8303, 0.25, 0.8973], ["Al", "2e", 0.2195, 0.25, 0.9895], ["Al", "2e", 0.5544, 0.25, 0.6106], ["Al", "2e", 0.6093, 0.25, 0.0603]]}}, "notes_on_the_results": {"notes": ["DFT reaches this structure both by itself and after a learned potential has taken the relaxation's first steps. No distortion of lower symmetry was looked for, except any that an order of spins or orbitals brings, so the crystal may be unstable against one.", "No lower state came from starting with parallel spins."]}, "run_times": {"relaxation_and_ground_state": ["The learned potential PET-MAD, first guess at the structure, which DFT may not use (14 atoms): 14 s on 4 vCPUs (Intel Xeon).", "r²SCAN single point, 3 runs (14 atoms): from 17 s (120 k-points, light settings) to 19 s (36 k-points, spin-polarised) on 4 vCPUs (AMD EPYC), summing to 54 s.", "r²SCAN single point, 3 runs (14 atoms): from 10 s (120 k-points, spin-polarised, light settings) to 22 s (324 k-points) on 16 vCPUs (Intel Xeon), summing to 51 s.", "r²SCAN relaxation, 4 runs (14 atoms): from 17 s (140 k-points, 9 steps) to 28 s (140 k-points, 8 steps) on 16 vCPUs, summing to 90 s.", "r²SCAN single point with band energies (14 atoms, 168 k-points, bands at 252 k-points): 10 s on 16 vCPUs (AMD EPYC).", "Together these used 45 vCPU-minutes."]}}